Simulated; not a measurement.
{"material": "amorphous Ga₈₀Sn₁₂Si₈ oxide", "family": "amorphous oxide semiconductors", "design": {"base": "Ga", "second": "Sn", "second_percent": 12, "third": "Si", "third_percent": 8, "fourth": null, "fourth_percent": 0}, "nominal_atomic_percent": {"Ga": 30.77, "O": 61.54, "Si": 3.08, "Sn": 4.62}, "method": "One cell of this glass, which learned potentials quenched from the melt and DFT then relaxed. One cell's values scatter about the glass's. Springs kept the hot anions from pairing. So fast a quench leaves more disorder than a real glass has, and the composition may really crystallise or unmix. VASP then calculated the cells in r²SCAN+rVV10 at one k-point, without spin. A cell counts as relaxed if no force is over 0.15 eV/Å. A learned potential proposes how the ions follow a strain or a field, and directions in which it slides are pinned. That can leave one cell's modulus a fifth too high. The moduli are Voigt's averages, an upper bound. Neighbours are counted within 1.32 times the cation's usual distance to its three nearest anions, and their means are over the cations. The mean bond length averages each kind of bond's median. The formation energy is from the elements' crystals and molecules, whose runs had their own cutoff and k-meshes, with no correction. The electrons' responses are plain r²SCAN's. The spectrum is of independent electrons on a finer mesh, with the empty bands raised by HSE06's shift. Tauc's line is fitted where α is 30,000 to 200,000 per cm, and no gap is given where it ends well below the cells' lowest transitions. The index is at 633 nm, from ε∞ in a finite field, with that spectrum's dispersion.", "check_against_measurements": {"summary": "Against measurements on dense films and bulk glasses of oxides and oxynitrides, this method's mean error, and its root-mean-square error in a change, were: density 1% low and 5% (45 cases); Young's modulus 18% low and 21% (29 cases); index 1% high and 3% (34 cases); dielectric constant κ 3% low and 37% (76 cases); Tauc gap 13% low and 23% (31 cases, and 1 with no value). Over amorphous materials of all sorts, they were 1% high and 2% for 50 bond lengths, and 1% high and 13% for 53 coordination numbers. No formation energy or thermal conductivity was compared.", "properties": {"density": {"bar": "met", "least_change_taken_as_resolved": "12%"}, "Young's modulus": {"bar": "missed, with an error in a change of 21% (23% among films), against a bar of 11% and 64% for predicting no change", "least_change_taken_as_resolved": "26%"}, "refractive index": {"bar": "missed, with an error in a change of 4.1% among films, against a bar of 3.5% and 19% for predicting no change", "least_change_taken_as_resolved": "7%"}, "dielectric constant κ": {"bar": "missed, with an error in a change of 37% (45% among films), against a bar of 15% and 90% for predicting no change", "least_change_taken_as_resolved": "57%"}, "mean bond length": {"bar": "missed, with an error in a change of 2.7% among films, against a bar of 2% and 22% for predicting no change", "least_change_taken_as_resolved": "4%"}, "mean coordination number": {"bar": "missed, with an error in a change of 13% (15% among films), against a bar of 10% and 69% for predicting no change", "least_change_taken_as_resolved": "17%"}}}, "atoms_in_the_cell": {"Ga": 30, "O": 59, "Si": 3, "Sn": 4}, "density_g_per_cm3": 5.083, "youngs_modulus_gpa": 105.186, "mean_coordination": 4.676, "mean_bond_length_angstrom": 1.894, "formation_energy_ev_per_atom": -2.042, "bulk_modulus_gpa": 104.381, "shear_modulus_gpa": 39.483, "failures": [], "structure_from_the_learned_potential": {"cubic_cell_side_angstrom": 10.582, "positions_angstrom": {"Ga": [[6.332, 7.84, 1.749], [9.434, 6.307, 8.403], [9.304, 7.017, 0.502], [8.443, 0.144, 9.311], [3.749, 5.117, 1.591], [2.371, 1.586, 8.328], [6.876, 2.571, 7.785], [8.338, 3.275, 5.155], [1.938, 7.255, 1.56], [4.781, 0.045, 2.704], [0.655, 5.083, 5.735], [3.489, 9.273, 7.593], [5.673, 9.16, 5.234], [0.697, 4.157, 2.293], [5.638, 3.194, 2.944], [3.676, 5.835, 7.037], [8.609, 3.814, 0.542], [9.856, 1.374, 7.174], [10.435, 1.314, 0.735], [6.115, 9.339, 9.963], [4.525, 6.694, 9.939], [8.799, 10.436, 5.007], [3.144, 4.072, 4.564], [0.643, 9.227, 9.749], [5.387, 6.442, 4.077], [3.356, 9.855, 0.271], [7.595, 0.817, 1.83], [0.593, 3.675, 8.835], [4.55, 1.356, 5.788], [7.892, 8.332, 7.153]], "O": [[2.023, 8.605, 0.242], [2.513, 4.565, 6.294], [7.617, 3.989, 6.73], [8.412, 1.661, 8.262], [1.583, 9.219, 8.067], [5.275, 9.411, 1.353], [10.237, 0.252, 9.613], [1.16, 2.467, 1.551], [7.524, 6.495, 7.725], [9.591, 7.568, 6.952], [0.075, 7.332, 1.734], [9.525, 4.705, 4.975], [7.249, 3.787, 3.791], [3.825, 6.736, 5.327], [3.928, 3.285, 1.947], [8.164, 8.202, 1.357], [2.262, 0.67, 9.95], [1.38, 4.218, 4.044], [5.59, 8.205, 3.652], [5.283, 5.007, 7.163], [3.828, 6.913, 1.104], [6.799, 6.054, 5.246], [0.071, 5.045, 7.691], [10.539, 10.167, 1.443], [6.659, 3.631, 1.136], [8.858, 5.524, 10.117], [2.466, 8.97, 5.706], [10.429, 9.587, 4.535], [7.219, 0.162, 0.108], [6.116, 7.511, 10.375], [4.682, 4.859, 10.438], [3.371, 0.717, 7.097], [6.597, 6.138, 2.512], [1.168, 6.88, 5.477], [0.793, 2.263, 7.51], [3.303, 0.474, 1.701], [8.218, 10.319, 3.205], [2.341, 3.218, 9.344], [7.46, 9.331, 5.683], [9.692, 10.183, 6.897], [9.476, 4.689, 2.072], [5.067, 8.705, 6.858], [10.071, 3.088, 10.131], [8.85, 2.048, 1.406], [2.441, 7.799, 3.253], [6.761, 3.626, 9.222], [6.041, 1.4, 2.615], [4.767, 2.205, 10.211], [1.877, 5.297, 1.43], [4.359, 2.73, 4.578], [4.369, 5.053, 3.446], [3.471, 6.91, 8.467], [4.676, 10.55, 4.541], [6.146, 1.531, 6.571], [4.373, 9.572, 9.342], [9.114, 1.683, 5.447], [7.473, 9.327, 8.624], [9.012, 7.413, 3.93], [10.044, 7.77, 9.551]], "Si": [[6.769, 5.413, 6.751], [5.673, 3.536, 10.396], [2.519, 7.597, 4.81]], "Sn": [[8.314, 5.66, 3.533], [2.955, 2.2, 0.579], [9.685, 8.878, 2.715], [0.488, 8.79, 6.343]]}}, "structure_relaxed_by_dft": {"cubic_cell_side_angstrom": 10.551, "positions_angstrom": {"Ga": [[6.281, 7.806, 1.719], [9.409, 6.312, 8.375], [9.254, 7.004, 0.496], [8.419, 0.153, 9.274], [3.734, 5.086, 1.574], [2.378, 1.568, 8.312], [6.859, 2.595, 7.796], [8.306, 3.271, 5.173], [1.938, 7.221, 1.556], [4.742, 0.023, 2.722], [0.646, 5.062, 5.724], [3.483, 9.204, 7.577], [5.656, 9.123, 5.223], [0.669, 4.143, 2.263], [5.611, 3.185, 2.961], [3.663, 5.799, 7.022], [8.545, 3.807, 0.482], [9.859, 1.373, 7.173], [10.39, 1.337, 0.673], [6.104, 9.303, 9.894], [4.508, 6.67, 9.897], [8.804, 10.429, 4.985], [3.115, 4.054, 4.538], [0.637, 9.238, 9.776], [5.371, 6.429, 4.055], [3.387, 9.791, 0.301], [7.548, 0.825, 1.811], [0.63, 3.686, 8.796], [4.538, 1.355, 5.789], [7.855, 8.309, 7.102]], "O": [[2.044, 8.547, 0.234], [2.499, 4.53, 6.282], [7.62, 4.012, 6.762], [8.391, 1.67, 8.225], [1.57, 9.183, 8.055], [5.215, 9.388, 1.321], [10.227, 0.311, 9.504], [1.136, 2.444, 1.553], [7.489, 6.501, 7.731], [9.561, 7.543, 6.906], [0.069, 7.3, 1.735], [9.49, 4.706, 4.968], [7.213, 3.785, 3.819], [3.828, 6.694, 5.313], [3.888, 3.255, 1.95], [8.12, 8.197, 1.354], [2.253, 0.638, 9.931], [1.356, 4.22, 4.014], [5.549, 8.206, 3.611], [5.273, 4.962, 7.208], [3.858, 6.893, 1.122], [6.76, 6.059, 5.259], [0.086, 5.053, 7.66], [10.48, 10.097, 1.311], [6.584, 3.633, 1.206], [8.81, 5.513, 10.068], [2.487, 8.94, 5.704], [10.434, 9.55, 4.498], [7.183, 0.163, 0.096], [6.112, 7.472, 10.322], [4.654, 4.825, 10.379], [3.387, 0.688, 7.096], [6.577, 6.12, 2.51], [1.179, 6.859, 5.475], [0.832, 2.278, 7.466], [3.256, 0.459, 1.732], [8.241, 10.323, 3.175], [2.365, 3.202, 9.339], [7.442, 9.325, 5.634], [9.671, 10.153, 6.854], [9.423, 4.679, 2.044], [5.088, 8.619, 6.851], [10.064, 3.102, 10.085], [8.793, 2.057, 1.349], [2.443, 7.777, 3.247], [6.826, 3.574, 9.311], [6.007, 1.377, 2.637], [4.758, 2.167, 10.193], [1.861, 5.276, 1.389], [4.344, 2.721, 4.571], [4.35, 5.03, 3.428], [3.431, 6.908, 8.433], [4.635, 10.509, 4.56], [6.15, 1.574, 6.544], [4.361, 9.538, 9.293], [9.135, 1.699, 5.425], [7.464, 9.302, 8.579], [8.967, 7.405, 3.921], [10.006, 7.773, 9.525]], "Si": [[6.743, 5.416, 6.76], [5.646, 3.505, 10.408], [2.529, 7.57, 4.803]], "Sn": [[8.293, 5.642, 3.521], [2.933, 2.161, 0.596], [9.659, 8.856, 2.693], [0.5, 8.761, 6.33]]}}, "run_times": ["melt and quench on the learned potential PET-MAD-S 1.6 (with VASP's single points, to correct its pressure), 6 runs (96 to 99 atoms): 1,954 to 3,458 s each on 16 vCPUs (AMD EPYC, Intel Xeon).", "r²SCAN+rVV10 relaxation in VASP, 6 runs (96 to 99 atoms): 832 to 2,189 s each on 16 vCPUs (AMD EPYC).", "r²SCAN response to a field in VASP, 4 runs (96 to 99 atoms): 1,171 to 2,481 s each on 16 vCPUs (AMD EPYC, Intel Xeon).", "r²SCAN+rVV10 force constants in VASP, 4 runs (96 to 99 atoms): 744 to 1,647 s each on 16 vCPUs (AMD EPYC).", "r²SCAN+rVV10 elastic constants in VASP, 6 runs (96 to 99 atoms): 1,375 to 2,469 s each on 16 vCPUs (AMD EPYC, Intel Xeon).", "HSE06 levels in VASP, 4 runs (96 to 99 atoms): 217 to 447 s each on 16 vCPUs (AMD EPYC, Intel Xeon).", "r²SCAN optical spectrum in VASP, 4 runs (96 to 99 atoms): 1,568 to 2,168 s each on 16 vCPUs (AMD EPYC)."]}